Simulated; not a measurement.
{"formula": "Zr4ON", "space_group": "I4_1md", "property": "band gap", "method": {"name": "HSE06, without phonons or spin–orbit coupling", "program": "dft", "known_error": "In our tests HSE06 closed several narrow gaps, of up to 0.3 eV, and an optical one of 0.75 eV. A zero can also be false where the real crystal has a lower symmetry."}, "notes": ["The calculation keeps the crystal's symmetry, so it could miss a gap that needs orbitals or charges to order, or atoms to pair."], "structure": {"cell": {"a": 7.646, "c": 6.593}, "sites": [["Zr", "8b", 0, 0.2067, 0], ["Zr", "8b", 0, 0.2073, 0.4922], ["O", "4a", 0, 0, 0.7466], ["N", "4a", 0, 0, 0.245]], "relaxed_in": "r²SCAN", "starting_structure": "a calculated one from the Alexandria database"}, "values": {"band_gap_eV": 0.0}, "ground_state": {"method": "r²SCAN", "program": "dft", "energy_above_hull_meV_per_atom": 20, "band_gap_eV": 0.0, "magnetic_order": "none"}, "run_times": {"this_property": ["HSE06 single point with band energies (12 atoms, 5×5×5 k-mesh, bands at 9 k-points): 3.9 min on 16 vCPUs (AMD EPYC)."]}}